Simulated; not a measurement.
{"formula": "RbCuHfTe3", "space_group": "P2_1/m", "property": "relaxed structure and formation energy", "method": {"name": "r²SCAN+rVV10", "program": "dft"}, "notes": ["The values with spin–orbit coupling rest on a further run, with no atom moved. All the others leave it out.", "The hull is built from a list of measured and predicted phases of these elements, in the same method. Most of those were relaxed by a learned potential and then loosely by DFT, which in a few left the potential's cell as it was.", "In our tests the cohesive energies of 22 transition metals missed by 0.4 eV per atom on average, and a compound carries its elements' errors in proportion.", "A label such as Te1 counts that element's sites, in the structure's order.", "The formation energy is relative to bcc Rb, fcc Cu, hcp Hf and trigonal Te.", "Our list of phases has no other structure of this formula, so none was compared.", "Its two gaps alone don't show whether spin–orbit coupling has inverted the bands.", "r²SCAN+rVV10 puts Cu's and Ag's filled d levels too high, so such a compound's gap is typically 0.6 to 1.1 eV too narrow, and can close.", "With spin–orbit coupling a gap in r²SCAN+rVV10 is usually too narrow, unless the bands are inverted, so it needn't be nearer the real one than the gap without."], "caution": "Some of these results are doubtful; see the notes after them.", "values": {"formation_energy_eV_per_atom": -0.906, "energy_above_hull_meV_per_atom": 0, "cohesive_energy_eV_per_atom": 4.1, "band_gap_eV": 0.21, "gap_is_direct": false, "least_direct_gap_eV": 0.23, "density_g_per_cm3": 6.32, "volume_Å3_per_atom": 31.11, "magnetic_order": "none", "formation_energy_with_spin_orbit_eV_per_atom": -0.898, "band_gap_with_spin_orbit_eV": 0.1, "least_direct_gap_with_spin_orbit_eV": 0.13, "dimensions_of_bonding": 3, "is_polar": false, "nearest_neighbours_Å": {"Cu–Te": 2.61, "Hf–Te": 2.79, "Rb–Te": 3.58}, "neighbours": {"Rb": "7 Te at 3.58 to 3.86 Å", "Cu": "4 Te (1 at 2.61, 2 at 2.63 and 1 at 2.67 Å), 2 Cu at 2.91 Å and 2 Hf at 3.25 Å [CuTe₄ tetrahedron, angles 102 to 113°]", "Hf": "6 Te at 2.79 to 2.97 Å and 2 Cu at 3.25 Å [HfTe₆ octahedron, angles 82 to 100°]", "Te1": "1 Cu at 2.61 Å, 2 Hf at 2.88 Å and 3 Rb (2 at 3.63 and 1 at 3.86 Å)", "Te2": "3 Cu (2 at 2.63 and 1 at 2.67 Å), 1 Hf at 2.79 Å and 2 Rb at 3.60 Å", "Te3": "3 Hf (2 at 2.93 and 1 at 2.97 Å) and 2 Rb at 3.58 Å"}, "lowest_mixture_of_other_formulas": [{"formula": "Rb2Cu2HfTe4", "space_group": "C222", "share_of_atoms": 0.5, "formation_energy_eV_per_atom": -0.85, "structure_is_by_analogy": true}, {"formula": "RbCuHf2Te5", "space_group": "Cmcm", "share_of_atoms": 0.5, "formation_energy_eV_per_atom": -0.932, "structure_is_from": "our own calculations"}], "energy_above_that_mixture_meV_per_atom": -15}, "structure": {"cell": {"a": 9.467, "b": 4.141, "c": 10.343, "beta": 112.98}, "sites": [["Rb", "2e", 0.2651, 0.25, 0.2372], ["Cu", "2e", 0.4166, 0.25, 0.9005], ["Hf", "2e", 0.8051, 0.25, 0.333], ["Te", "2e", 0.3928, 0.25, 0.64], ["Te", "2e", 0.7206, 0.25, 0.0427], ["Te", "2e", 0.9679, 0.25, 0.6436]], "relaxed_in": "r²SCAN+rVV10", "before_relaxation": {"source": "a calculated one, made by putting other elements into a structure from the Materials Project or the Crystallography Open Database and relaxing it with the learned potential PET-OMat", "space_group": "P2_1/m", "cell": {"a": 9.359, "b": 4.164, "c": 11.005, "beta": 115.15}, "sites": [["Rb", "2e", 0.2429, 0.25, 0.22], ["Cu", "2e", 0.4138, 0.25, 0.8992], ["Hf", "2e", 0.8042, 0.25, 0.3263], ["Te", "2e", 0.4001, 0.25, 0.6565], ["Te", "2e", 0.7303, 0.25, 0.0507], ["Te", "2e", 0.9558, 0.25, 0.6272]]}}, "notes_on_the_results": {"notes": ["DFT reaches this structure both by itself and after a learned potential has taken the relaxation's first steps. No distortion of lower symmetry was looked for, except any that an order of spins or orbitals brings, so the crystal may be unstable against one.", "With a gap as narrow as this crystal's, r²SCAN+rVV10 can put the wrong valley lowest, as it does in Ge.", "Through its 4 Te, Cu shares edges with 2 Cu and 2 Hf, and corners with 2 Cu (Cu–Te–Cu 104°) and 1 Hf. Through its 6 Te, Hf shares edges with 2 Cu and 4 Hf, and a corner with 1 Cu. That count leaves out Rb.", "No moments survive from a start with parallel spins.", "The band gap is indirect, from Γ to the zone-boundary point k = (0, 0, 0.5). The least direct gap lies at Γ. Here k is in the reciprocal axes of the conventional cell."], "on_the_method": {"known_error": "On compounds with a large volume per atom in our tests, it missed measured formation enthalpies by 0.06 eV per atom and volumes by 1.7% on average. Its competing phases and elements may have used any of our builds. Put on one zero, their energies agreed within 0.13 meV per atom in nine of ten, but about one magnetic run in fifty ended in another state."}}, "run_times": {"relaxation_and_ground_state": ["The learned potential PET-MAD, first guess at the structure, which DFT may not use (12 atoms): 12 s on 4 vCPUs (AMD EPYC).", "r²SCAN+rVV10 single point, 5 runs (12 atoms): from 17 s (36 k-points, light settings) to 35 s (30 k-points, spin-polarised) on 4 vCPUs (Intel Xeon), summing to 2.3 min.", "r²SCAN+rVV10 single point, 3 runs (12 atoms): from 9 s (128 k-points) to 19 s (120 k-points) on 16 vCPUs (Intel Xeon), summing to 42 s.", "r²SCAN+rVV10 relaxation, 2 runs (12 atoms): 10 s (30 k-points, 7 steps) and 20 s (63 k-points, 6 steps) on 16 vCPUs (Intel Xeon).", "r²SCAN+rVV10 single point with band energies, 3 runs (12 atoms, 60 k-points): from 9 s (bands at 10 k-points) to 27 s (bands at 120 k-points) on 16 vCPUs (Intel Xeon), summing to 55 s.", "r²SCAN+rVV10+SOC single point with band energies, 2 runs (12 atoms, 36 k-points): 26 s (bands at 14 k-points) and 31 s (with a search for the band edges over many further k-points) on 16 vCPUs (Intel Xeon).", "Together these used 59 vCPU-minutes."]}}